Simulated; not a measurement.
{"formula": "SrNiZn", "space_group": "C2/m", "property": "plasma frequency and Fermi velocity", "method": {"name": "r²SCAN", "program": "The DFT code and BoltzTraP2 26.3.1", "known_error": "In our tests on 28 metals, its plasma frequencies missed the measured ones by 13% in the median and were mostly too high, most of all in the magnets Fe and FeSn, at 1.7 and 2.6 times the measured."}, "notes": ["BoltzTraP2 interpolated the bands from 1224 irreducible k-points. The sums over the Fermi surface are at 300 K, without spin–orbit coupling. The plasma frequency is Drude's, unscreened. All electrons are taken to have one mean free path λ, which isn't calculated. Correlations that make electrons heavier are left out."], "values": {"plasma_frequency_eV": 4.01, "rms_fermi_velocity_1e5_m_per_s": 4.75, "resistivity_times_mean_free_path_1e-16_ohm_m2": 15.4, "lowest_plasma_frequency_eV": 2.85, "highest_plasma_frequency_eV": 4.7, "resistivity_times_mean_free_path_along_best_axis_1e-16_ohm_m2": 12.0, "resistivity_times_mean_free_path_along_worst_axis_1e-16_ohm_m2": 27.5}, "structure": {"cell": {"a": 11.263, "b": 4.078, "c": 7.168, "beta": 128.41}, "sites": [["Sr", "4i", 0.0701, 0, 0.3059], ["Ni", "4i", 0.3716, 0, 0.3198], ["Zn", "4i", 0.274, 0, 0.9006]], "relaxed_in": "r²SCAN", "starting_structure": "a calculated one, made by putting other elements into a structure from the Materials Project or the Crystallography Open Database and relaxing it with the learned potential PET-OMat"}, "ground_state": {"method": "r²SCAN", "program": "dft", "energy_above_hull_meV_per_atom": 51, "magnetic_order": "none"}, "notes_on_the_results": {"notes": ["The plasma frequency is 4.70 eV along b, 4.26 at 13° from the normal to the ab plane and 2.85 at 13° from a, with a root mean square of 4.01. On their own k-mesh, these sums have 0.59 states per eV and atom at the Fermi level.", "The resistivity times λ is 12.0 × 10⁻¹⁶ Ω m² along b, 13.3 at 18° from the normal to the ab plane and 27.5 at 18° from a, with a harmonic mean of 15.4."]}, "run_times": {"this_property": ["r²SCAN single point with band energies (6 atoms, 360 k-points, bands at 164 k-points): 21 s on 4 vCPUs (AMD EPYC).", "r²SCAN single point with band energies, 4 runs (6 atoms, 360 k-points): from 9 s (bands at 457 k-points) to 16 s (bands at 1,224 k-points) on 16 vCPUs (AMD EPYC), summing to 47 s.", "BoltzTraP2, band interpolation and Boltzmann transport, 3 runs (6 atoms, 5 bands): from 4 s (164 irreducible k-points) to 9 s (1,224 irreducible k-points) on 4 vCPUs (AMD EPYC), summing to 17 s.", "Together these used 15 vCPU-minutes."]}}